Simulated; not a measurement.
{"formula": "Na2PuSbSe4", "space_group": "P2/m", "property": "Mössbauer parameters", "of": {"nucleus": "121Sb"}, "method": {"name": "r²SCAN+rVV10", "program": "dft", "known_error": "In our tests its isomer shifts missed 16 measured ones by 0.5 mm/s on average, and its quadrupole couplings missed 83 measured ones of various elements, three of them Sb's, by 10% in the median."}, "notes": ["The parameters are for atoms at rest. Velocities are for the γ ray of 37.13 keV. The coupling is eQVzz, for the ground level's tabulated quadrupole moment Q of −543 mb (Stone, IAEA, INDC(NDS)-0833, 2021).", "The hyperfine field rests on the calculated magnetic order, leaves out its orbital and dipolar parts, and isn't given as a value. At Sb in Pd₂MnSb it was 15% too large (Phys. Rev. C 13, OSTI 7362589).", "The isomer shift is against InSb, from the density at the nucleus by a straight line that is fitted to the measured shifts of 16 sites. In our tests that line put InSb itself at +0.47 mm/s, and not at zero. How well it ranks similar crystals hasn't been tested.", "Spin–orbit coupling is left out, which can move the gradients at and beside Pu and Sb. In our tests it moved some heavy elements' by next to nothing, and Bi's in Bi₂Se₃ by over half.", "The gradients are those of the magnetic state, whose order, uneven filling of the orbitals or slight distortion can give a site a gradient or an asymmetry that the structure's symmetry forbids.", "Where the asymmetry is near 1, the signs and Vzz's axis say little.", "The remaining notes are on the crystal's structure and ground state.", "A partly filled 5f shell has several states in r²SCAN, and a calculation can end in one that is up to 0.1 eV per atom above the lowest, with another gap and another ranking of the magnetic orders.", "r²SCAN puts the filled 5f levels of plutonium too high and the empty ones too low, so the real gap may be much wider than r²SCAN's.", "The ground state leaves out spin–orbit coupling, which may narrow its gap.", "r²SCAN+rVV10 can choose the wrong magnetic order, or give one to a crystal that really has none."], "caution": "The crystal's structure or ground state is in some doubt; see the notes after the results.", "structure": {"cell": {"a": 7.262, "b": 4.163, "c": 7.273, "beta": 109.34}, "sites": [["Na", "1a", 0, 0, 0], ["Na", "1e", 0.5, 0.5, 0], ["Pu", "1f", 0, 0.5, 0.5], ["Sb", "1g", 0.5, 0, 0.5], ["Se", "2m", 0.2492, 0, 0.7352], ["Se", "2n", 0.2583, 0.5, 0.2625]], "relaxed_in": "r²SCAN+rVV10", "starting_structure": "a calculated one from the Alexandria database"}, "values": {"sites": {"Sb": {"isomer_shift_mm_per_s": -8.32, "quadrupole_coupling_mm_per_s": 0.94, "Vzz_1e21_V_per_m2": 2.15, "asymmetry": 0.98, "contact_hyperfine_field_T": null}}}, "ground_state": {"method": "r²SCAN+rVV10", "program": "dft", "energy_above_hull_meV_per_atom": 14, "magnetic_order": "ferromagnetic", "kind_of_order_is_decided_in_this_method": false}, "notes_on_the_results": {"notes": ["At Sb the asymmetry is so near 1 that the quadrupole coupling and Vzz have no sign.", "At Sb the calculation gives a contact hyperfine field of −10.1 T, counted as positive along the crystal's net spin moment.", "By Löwdin's projections, Sb's valence shell holds 1.95 s and 2.31 p electrons, of which the p orbital along the axis of Vzz holds 0.75 electrons, and the two across it 0.78 each on average. These counts move charge from anions to cations, so they compare only between sites with like neighbours, and to about 0.03 electron. In our tests an imbalance of under 0.2 electron followed the gradient poorly. In a few test crystals an s electron was worth about −19 mm/s of shift, and a p electron +1.", "The remaining notes are on the crystal's structure and ground state.", "The ground state's moments on plutonium are the spins alone, without the orbital moments that spin–orbit coupling brings. The real moments on plutonium, and their order, may be quite different, or they may vanish.", "The magnetic order is undecided, since the lowest states are too close to rank with confidence.", "The gap depends on the order: in r²SCAN+rVV10 and on the same k-points, another state, with opposed spins and no net moment, has a gap that is 0.09 eV wider."]}, "run_times": {"this_property": ["r²SCAN+rVV10 single point with electric field gradients (8 atoms, 224 k-points, spin-polarised): 51 s on 16 vCPUs (AMD EPYC).", "r²SCAN+rVV10 single point (8 atoms, 224 k-points, spin-polarised): 86 s on 16 vCPUs (Intel Xeon).", "Together these used 37 vCPU-minutes."]}}